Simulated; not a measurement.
{"formula": "Bi2Te3", "space_group": "R-3m", "property": "relaxed structure and ground state", "method": {"name": "LAK", "program": "VASP 6.6.1", "in_general": "The crystal is relaxed with density functional theory in VASP, a plane-wave PAW code, using LAK, a meta-GGA functional, with spin. DFT starts from a learned potential's guess (PET-MAD or PET-OMat) where that lies near the starting structure, and from the starting structure too where the guess goes far. A few collinear magnetic orders are tried wherever a moment survives, and the relaxation keeps the starting symmetry unless such an order lowers it. All this is at 0 K, for perfectly ordered crystals, without zero-point energy, spin–orbit coupling, a Hubbard U or long-range dispersion forces. VASP gives the energies, forces and stresses, and our own optimiser moves the atoms and the cell, with the stress corrected for the finite cutoff.", "caveats": ["Spin–orbit coupling, which is left out, may narrow or close this gap. In our tests on 266 insulators with bismuth, pooled over methods from PBE and r²SCAN to hybrids and G₀W₀, it took 0.45 eV off the gap in the median, and up to 1.7."]}, "structure": {"cell": {"a": 4.536, "c": 33.02}, "sites": [["Bi", "6c", 0, 0, 0.3973], ["Te", "3a", 0, 0, 0], ["Te", "6c", 0, 0, 0.2177]], "relaxed_in": "LAK", "starting_structure": "a measured one from the Crystallography Open Database", "before_relaxation": {"space_group": "R-3m", "cell": {"a": 4.395, "c": 30.44}, "sites": [["Bi", "6c", 0, 0, 0.4005], ["Te", "3a", 0, 0, 0], ["Te", "6c", 0, 0, 0.2097]]}}, "values": {"volume_Å3_per_atom": 39.22, "density_g_per_cm3": 6.78, "formation_energy_eV_per_atom": -0.174, "band_gap_eV": 0.92, "least_direct_gap_eV": 0.92, "magnetic_order": "none"}, "measured": ["Measured at an unlisted temperature: a = 4.395 Å and c = 30.440 Å (Feutelais et al., Materials Research Bulletin, 1993; COD 9012064). The relaxed volume is 15.6% larger. In the measured cell, the relaxed fractional coordinates put every atom within 0.25 Å of its measured place."], "notes_on_the_results": {"notes": ["Relaxed Bi₂Te₃: space group R-3m, 5 atoms in the primitive cell, 39.22 Å³ per atom, 6.78 g/cm³", "Neighbours: Bi has 6 Te (3 at 3.12 and 3 at 3.36 Å) [BiTe₆ octahedron, angles 85 to 93°]. Te1 has 6 Bi at 3.36 Å. Te2 has 3 Bi at 3.12 Å.", "The strongest bonds, judged by their lengths, form layers, and the shortest contact between those is Te–Te at 4.27 Å.", "DFT ends in this structure both from the starting structure and from a learned potential's guess.", "Formation energy: −0.174 eV per atom, from rhombohedral Bi (space group R-3m) and trigonal Te (space group P3_121).", "Magnetism: no moments survive from a start with parallel spins.", "Band gap (LAK): 0.92 eV, direct, at Γ. Spin–orbit coupling, which is left out, may narrow or close this gap. In our tests on 266 insulators with bismuth, pooled over methods from PBE and r²SCAN to hybrids and G₀W₀, it took 0.45 eV off the gap in the median, and up to 1.7."]}, "run_times": {"this_calculation": ["VASP, LAK single point, 2 runs (5 atoms, spin-polarised, light settings): 65 s (49 k-points) and 78 s (32 k-points) on 4 vCPUs (Intel Xeon).", "The learned potential PET-OMat, finite-difference Hessian to precondition DFT's relaxation, 4 runs (5 atoms): 7 to 10 s each on 4 vCPUs, summing to 35 s.", "VASP, LAK relaxation, 4 runs (5 atoms): from 3.0 min (32 k-points, 3 steps) to 8.1 min (64 k-points, 6 steps) on 4 vCPUs, summing to 24 min.", "VASP, LAK single point with band energies (5 atoms, 98 k-points, bands at 123 k-points): 6.2 min on 4 vCPUs (AMD EPYC).", "Together these used 2.2 vCPU-hours."]}}